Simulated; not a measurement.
{"material": "amorphous HfSiO₄ on Si", "family": "amorphous insulators on silicon, germanium and other cubic channels", "design": {"channel": "Si", "host": "Hf", "guest": "Si", "share": 0.5, "nitrogen": 0}, "what": "one cell of amorphous HfSiO₄", "formula": "Hf18O72Si18", "method": "Quenched from the melt with the learned potential PET-MAD, which also gave the vibrations, and relaxed with its cell in r²SCAN (our DFT code). The gap with vibrations is from one snapshot, so its difference from the gap at rest is noisy. A gap is at Γ. It passes over one filled level for every 20 anions, and up to as many empty ones that are spread over fewer than ten atoms. The optical permittivity is from r²SCAN in VASP.", "check_against_measurements": {"summary": "This method failed its check, against internal photoemission from one group on 12 channels and photoemission from seven groups on silicon. Between channels, a change in the insulator's conduction edge over the channel's valence edge was 0.68 eV off (root mean square), where 0.5 was allowed and predicting no change gives 0.70. A change of insulator was 0.69 eV off for electrons, against 0.64, and 0.87 for holes, against 0.92. Without silica, both were about twice as far off as predicting no change. Against internal photoemission, the conduction edges of insulators other than silica lay 0.5 eV too low on silicon, on average, and 0.5 eV too high on germanium. Barriers for holes were 0.7 eV too high on average, and Al₂O₃'s and HfO₂'s on silicon 0.9 to 2.3 eV too high. Nine of the alloy channels weren't compared, SiGe among them. The channel's gap, which the barrier for electrons subtracts, is unchecked, as are the density, the permittivity and the bonds.", "properties": {}}, "caveats": ["By our own rule, a cell is partly crystallised if its cations' strongest Bragg peak is over half a perfect crystal's. Glassy ones have 0.15 to 0.4 of it, and some lie between.", "The hybrid's gaps of these glasses can miss those of real films by about 2 eV either way. Silica's is 9.9 eV against a measured 8.9 (Afanas'ev and Stesmans, 2000)."], "quench_ps": 13.8, "partly_crystallised": false, "density_g_cm3": 5.183, "optical_permittivity_zz": 2.958, "gap_ev": {"r2scan": 5.053, "hse06": 6.194, "dielectric_dependent_pbe0": 7.832, "dielectric_dependent_pbe0_with_vibrations": 7.375}, "cations": {"Hf": {"anions_around": 6.0, "median_bond_angstrom": 2.088}, "Si": {"anions_around": 4.0, "median_bond_angstrom": 1.626}}, "largest_force_left_ev_angstrom": 0.03, "structure_from_learned_potential": {"lattice_angstrom": [[11.554, 0.0, 0.0], [0.0, 11.554, 0.0], [0.0, 0.0, 11.554]], "sites_fractional": [["O", 0.9206, 0.5626, 0.9309], ["Hf", 0.7049, 0.9215, 0.5319], ["O", 0.3959, 0.328, 0.7177], ["O", 0.0589, 0.6427, 0.7699], ["Si", 0.5699, 0.296, 0.3676], ["Hf", 0.1329, 0.122, 0.015], ["O", 0.0311, 0.4807, 0.6139], ["O", 0.5866, 0.4111, 0.4463], ["Hf", 0.4958, 0.3344, 0.0744], ["O", 0.2969, 0.6906, 0.0937], ["O", 0.0067, 0.9252, 0.4914], ["O", 0.2517, 0.8282, 0.7125], ["Si", 0.789, 0.5476, 0.8813], ["O", 0.6797, 0.4081, 0.1404], ["O", 0.5228, 0.3632, 0.909], ["O", 0.9923, 0.1346, 0.4069], ["Hf", 0.1648, 0.8716, 0.5671], ["Hf", 0.2255, 0.8638, 0.0916], ["O", 0.3125, 0.8764, 0.9279], ["O", 0.3003, 0.6536, 0.8679], ["O", 0.6317, 0.6387, 0.2046], ["O", 0.6873, 0.9605, 0.7355], ["O", 0.9619, 0.2525, 0.6265], ["O", 0.4089, 0.0681, 0.7763], ["O", 0.768, 0.7902, 0.6302], ["Hf", 0.2622, 0.1616, 0.7043], ["Si", 0.0075, 0.665, 0.8951], ["O", 0.5021, 0.752, 0.3573], ["O", 0.9347, 0.7834, 0.9065], ["O", 0.786, 0.4253, 0.8173], ["O", 0.1583, 0.3998, 0.2322], ["O", 0.2379, 0.5525, 0.6567], ["O", 0.4954, 0.5219, 0.0893], ["Si", 0.4601, 0.7426, 0.4866], ["Si", 0.5249, 0.3608, 0.7705], ["Si", 0.907, 0.0706, 0.8495], ["O", 0.817, 0.165, 0.8046], ["O", 0.1996, 0.4921, 0.0052], ["O", 0.3373, 0.8205, 0.483], ["O", 0.8817, 0.9826, 0.2181], ["Si", 0.106, 0.597, 0.6453], ["O", 0.4528, 0.6199, 0.5525], ["Hf", 0.801, 0.8429, 0.798], ["O", 0.4227, 0.0069, 0.3767], ["O", 0.5369, 0.4951, 0.7132], ["O", 0.3304, 0.8445, 0.2394], ["O", 0.3564, 0.5743, 0.2894], ["O", 0.5061, 0.7945, 0.0694], ["Si", 0.6345, 0.5443, 0.1058], ["Hf", 0.9411, 0.8799, 0.0649], ["O", 0.0901, 0.1181, 0.2081], ["Si", 0.3279, 0.9066, 0.3624], ["Si", 0.4561, 0.0849, 0.49], ["Hf", 0.3728, 0.4691, 0.61], ["O", 0.4854, 0.1697, 0.0487], ["O", 0.7788, 0.4691, 0.3398], ["Si", 0.1911, 0.3835, 0.092], ["Si", 0.2364, 0.6246, 0.9885], ["O", 0.092, 0.9493, 0.0031], ["Hf", 0.5229, 0.9455, 0.743], ["O", 0.1107, 0.6935, 0.9879], ["O", 0.1774, 0.3007, 0.6462], ["Si", 0.6072, 0.8753, 0.02], ["Si", 0.7671, 0.3643, 0.2473], ["O", 0.3439, 0.1229, 0.5585], ["O", 0.023, 0.1358, 0.8855], ["O", 0.2806, 0.031, 0.0893], ["Si", 0.766, 0.8925, 0.228], ["Hf", 0.7882, 0.2994, 0.7058], ["O", 0.1017, 0.7101, 0.5625], ["O", 0.4775, 0.3287, 0.266], ["Hf", 0.0345, 0.265, 0.2915], ["O", 0.6667, 0.9357, 0.1354], ["O", 0.8565, 0.9866, 0.9513], ["O", 0.7863, 0.3771, 0.5505], ["Si", 0.7184, 0.4625, 0.4676], ["Hf", 0.6264, 0.6509, 0.6565], ["O", 0.6903, 0.2612, 0.3045], ["Hf", 0.0332, 0.9852, 0.3179], ["Hf", 0.3935, 0.0609, 0.959], ["Hf", 0.3253, 0.4174, 0.3021], ["O", 0.1422, 0.0418, 0.6441], ["O", 0.7023, 0.5875, 0.5256], ["O", 0.2556, 0.158, 0.8936], ["O", 0.5425, 0.9681, 0.9295], ["Hf", 0.459, 0.6888, 0.1994], ["O", 0.7517, 0.6469, 0.7863], ["O", 0.3254, 0.3463, 0.1132], ["Si", 0.3293, 0.7846, 0.8203], ["O", 0.3337, 0.3925, 0.4663], ["O", 0.559, 0.7996, 0.5732], ["O", 0.6192, 0.277, 0.7138], ["O", 0.0786, 0.8599, 0.1958], ["Hf", 0.9645, 0.0746, 0.58], ["O", 0.9246, 0.9774, 0.7402], ["O", 0.1003, 0.2901, 0.053], ["O", 0.7024, 0.5652, 0.9876], ["O", 0.8312, 0.7858, 0.1616], ["O", 0.7999, 0.0591, 0.5459], ["O", 0.8921, 0.317, 0.2144], ["O", 0.6962, 0.8148, 0.9315], ["Si", 0.0616, 0.3458, 0.5795], ["O", 0.465, 0.7842, 0.7776], ["O", 0.5443, 0.0106, 0.5704], ["O", 0.7271, 0.8897, 0.3624], ["O", 0.1985, 0.9495, 0.3966], ["O", 0.0735, 0.3428, 0.4401], ["O", 0.5291, 0.1915, 0.4441]]}, "structure_after_r2scan": {"lattice_angstrom": [[11.872, -0.118, -0.115], [-0.118, 11.679, 0.113], [-0.115, 0.113, 11.256]], "sites_fractional": [["O", 0.9243, 0.5609, 0.9319], ["Hf", 0.7005, 0.9271, 0.5349], ["O", 0.4049, 0.335, 0.7186], ["O", 0.0613, 0.6415, 0.769], ["Si", 0.577, 0.295, 0.3673], ["Hf", 0.1303, 0.1186, 0.0157], ["O", 0.0362, 0.4773, 0.6172], ["O", 0.6002, 0.4089, 0.4435], ["Hf", 0.4975, 0.3353, 0.0704], ["O", 0.2952, 0.6924, 0.0983], ["O", 0.0039, 0.9259, 0.4932], ["O", 0.2322, 0.8333, 0.7202], ["Si", 0.7932, 0.5461, 0.8852], ["O", 0.679, 0.4057, 0.1393], ["O", 0.5412, 0.3628, 0.9061], ["O", 0.9936, 0.134, 0.4056], ["Hf", 0.156, 0.8705, 0.5672], ["Hf", 0.2193, 0.8623, 0.0967], ["O", 0.3086, 0.8798, 0.935], ["O", 0.2956, 0.6616, 0.869], ["O", 0.6286, 0.6309, 0.2111], ["O", 0.6862, 0.9578, 0.7308], ["O", 0.9613, 0.2511, 0.6313], ["O", 0.4057, 0.0681, 0.7757], ["O", 0.7684, 0.7931, 0.6278], ["Hf", 0.2586, 0.1572, 0.6998], ["Si", 0.0078, 0.6644, 0.8938], ["O", 0.4967, 0.7552, 0.3532], ["O", 0.9329, 0.7781, 0.905], ["O", 0.7857, 0.4222, 0.8272], ["O", 0.1677, 0.3876, 0.2312], ["O", 0.2386, 0.5538, 0.6562], ["O", 0.5023, 0.5208, 0.0788], ["Si", 0.46, 0.7471, 0.4872], ["Si", 0.535, 0.364, 0.764], ["Si", 0.8985, 0.0679, 0.8534], ["O", 0.8094, 0.1607, 0.8094], ["O", 0.1975, 0.4968, 0.0062], ["O", 0.3426, 0.8255, 0.4888], ["O", 0.8839, 0.9774, 0.2184], ["Si", 0.1094, 0.5948, 0.644], ["O", 0.454, 0.6224, 0.5506], ["Hf", 0.7964, 0.8423, 0.8002], ["O", 0.4146, 0.0146, 0.3724], ["O", 0.5477, 0.4979, 0.7072], ["O", 0.321, 0.8472, 0.2439], ["O", 0.3649, 0.5628, 0.2839], ["O", 0.506, 0.7949, 0.071], ["Si", 0.637, 0.5422, 0.1067], ["Hf", 0.9423, 0.8711, 0.0681], ["O", 0.088, 0.1193, 0.2063], ["Si", 0.3236, 0.911, 0.3665], ["Si", 0.4536, 0.0882, 0.4887], ["Hf", 0.3736, 0.4763, 0.6143], ["O", 0.4732, 0.1735, 0.0471], ["O", 0.7883, 0.4643, 0.3351], ["Si", 0.1981, 0.3814, 0.0869], ["Si", 0.2331, 0.6287, 0.9911], ["O", 0.0873, 0.9464, 0.0039], ["Hf", 0.5233, 0.954, 0.75], ["O", 0.1098, 0.695, 0.9903], ["O", 0.1754, 0.2972, 0.6493], ["Si", 0.6044, 0.8765, 0.0204], ["Si", 0.7704, 0.3594, 0.2442], ["O", 0.3444, 0.1278, 0.5542], ["O", 0.0097, 0.1345, 0.8959], ["O", 0.2734, 0.0292, 0.0936], ["Si", 0.7674, 0.8907, 0.2286], ["Hf", 0.7898, 0.3006, 0.7117], ["O", 0.1034, 0.7066, 0.5557], ["O", 0.4828, 0.3278, 0.2653], ["Hf", 0.0341, 0.265, 0.2892], ["O", 0.6703, 0.935, 0.1339], ["O", 0.8519, 0.9748, 0.9525], ["O", 0.7955, 0.3872, 0.5571], ["Si", 0.7278, 0.464, 0.4638], ["Hf", 0.6378, 0.6492, 0.6457], ["O", 0.6932, 0.2583, 0.3055], ["Hf", 0.0327, 0.9854, 0.3182], ["Hf", 0.3856, 0.0585, 0.9616], ["Hf", 0.3328, 0.4086, 0.3017], ["O", 0.1391, 0.0435, 0.6425], ["O", 0.7092, 0.5906, 0.5123], ["O", 0.2493, 0.1482, 0.8893], ["O", 0.539, 0.9744, 0.9356], ["Hf", 0.4631, 0.6819, 0.1975], ["O", 0.7565, 0.6438, 0.7851], ["O", 0.3307, 0.3524, 0.1048], ["Si", 0.32, 0.7939, 0.8224], ["O", 0.3389, 0.3932, 0.4717], ["O", 0.5644, 0.7969, 0.5712], ["O", 0.6245, 0.2819, 0.7054], ["O", 0.074, 0.8569, 0.2022], ["Hf", 0.962, 0.0761, 0.5806], ["O", 0.919, 0.9798, 0.7414], ["O", 0.1117, 0.2888, 0.0403], ["O", 0.7148, 0.5708, 0.9957], ["O", 0.8265, 0.7839, 0.164], ["O", 0.8019, 0.0602, 0.5419], ["O", 0.8913, 0.3125, 0.211], ["O", 0.683, 0.815, 0.9256], ["Si", 0.0609, 0.3437, 0.584], ["O", 0.4467, 0.8031, 0.7713], ["O", 0.5378, 0.0089, 0.5693], ["O", 0.7266, 0.8901, 0.3641], ["O", 0.1967, 0.9494, 0.4004], ["O", 0.0685, 0.342, 0.4404], ["O", 0.532, 0.1925, 0.4466]]}, "run_times": ["r²SCAN and HSE06 on the channel's crystal in our DFT code (8 atoms): 26 s on 16 vCPUs (Intel Xeon).", "melt, quench and vibrations of the glass with PET-MAD, 6 runs (108 atoms): 848 to 2,033 s each on 4 vCPUs (AMD EPYC, Intel Xeon).", "r²SCAN relaxation of the glass in our DFT code, 6 runs (108 atoms): 125 to 521 s each on 16 vCPUs (AMD EPYC, Intel Xeon).", "levels of the glass in our DFT code, once with HSE06 and twice with dielectric-dependent PBE0, 6 runs (108 atoms): 339 to 556 s each on 16 vCPUs (AMD EPYC).", "melt and quench of the insulator on the channel with PET-MAD, 10 runs (224 atoms): 469 to 1,367 s each on 16 vCPUs (AMD EPYC, Intel Xeon).", "r²SCAN relaxation of the stack in our DFT code, 10 runs (224 atoms): 156 to 368 s each on 16 vCPUs (AMD EPYC, Intel Xeon)."]}